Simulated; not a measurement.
{"formula": "MnInTaO6", "space_group": "P4_2nm", "property": "magnetic ground state among collinear orders", "method": {"name": "r²SCAN+U (U = 1.7 eV on Mn)", "program": "dft", "known_error": "On oxides and halides with a U in our tests, it told rightly whether a magnet has a net moment or is an antiferromagnet in 158 of 184, missed measured ordered moments by 0.3 μB on average, and gave an order to 10 of 11 that really have none. Its competing phases and elements may have used one too. Put on one zero, their energies agreed within 0.13 meV per atom in nine of ten, but about one magnetic run in fifty ended in another state."}, "notes": ["The moments are spins alone, and a site's is that within a sphere whose radius is about 0.4 of its atom's shortest bond.", "The values with spin–orbit coupling rest on a further run, with no atom moved and the spins started along c. All the others leave it out.", "In our tests on oxides, the gap in r²SCAN with a U missed measured ones by 0.5 eV on average, and was about as often too wide as too narrow."], "caution": "Some of these results are doubtful; see the notes after them.", "structure": {"cell": {"a": 4.682, "c": 9.207}, "sites": [["Mn", "2a", 0, 0, 0], ["In", "2a", 0, 0, 0.3323], ["Ta", "2a", 0, 0, 0.6637], ["O", "4c", 0.1802, 0.1802, 0.8382], ["O", "4c", 0.1996, 0.1996, 0.1505], ["O", "4c", 0.2125, 0.2125, 0.5139]], "relaxed_in": "r²SCAN+U (U = 1.7 eV on Mn)", "starting_structure": "a calculated one from the Alexandria database"}, "values": {"magnetic_order": "antiferromagnetic", "kind_of_order_is_decided_in_this_method": true, "net_moment_μB_per_formula_unit": 0.0, "site_moments_μB": {"Mn": [2.63, -2.63]}, "with_spin_orbit": {"sizes_of_spin_moments_μB": {"Mn": 2.63}}, "without_it_on_the_same_k_points": {"sizes_of_spin_moments_μB": {"Mn": 2.63}}, "list_of_orders": [{"order": "the ground state's order (spins opposed in all of the Mn–Mn pairs at 4.68 Å and half at 5.67 Å)", "energy_meV_per_magnetic_atom": -2.9}, {"order": "parallel spins", "energy_meV_per_magnetic_atom": 0}, {"order": "spins opposed in half of the Mn–Mn pairs at 4.68 Å and half at 5.67 Å", "energy_meV_per_magnetic_atom": 1.3}, {"order": "spins opposed in none of the Mn–Mn pairs at 4.68 Å and half at 5.67 Å", "energy_meV_per_magnetic_atom": 3.1}]}, "ground_state": {"method": "r²SCAN+U", "program": "dft", "energy_above_hull_meV_per_atom": 62}, "notes_on_the_results": {"notes": ["By their coarse meshes of k-points, the list's energies can be several meV off.", "Spins are opposed in all of the Mn–Mn pairs at 4.68 Å and in half at 5.67 Å. The spins form (111) layers 1.6 Å apart, two up and two down.", "This is the lowest state found from eight collinear starts. The list's distances and energies, per Mn, are from rougher runs with fewer k-points, on the structure relaxed from parallel spins. With the full k-points, and relaxed only where that promised a gain, this state lies 2.9 meV per Mn below parallel spins. Relaxing this order promised next to no gain, so its structure is the one to which the parallel start relaxed. The list leaves out further states, from +6.2 up."]}}